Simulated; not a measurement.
{"formula": "La2Cu3Ga", "space_group": "Pmm2", "property": "optical response and colour of a metal", "method": {"name": "r²SCAN", "program": "dft", "known_error": "In our tests on 21 metals, its reflectance near 633 nm missed the measured one by 4 percentage points in the median, but by 19 to 28 in copper, TiN and AuAl₂, and in an earlier test by 38 in VN."}, "notes": ["The spectrum is that of independent particles, without local fields or spin–orbit coupling. The free electrons' damping isn't calculated, but taken as 0.1 eV. The transitions between bands are smeared by 0.1 eV, and their lifetimes, which would smooth peaks and dips, are left out.", "A reflectance is a flat surface's at normal incidence, and the colour is that of its mirror reflection in daylight. They and ε are means over polarisations. The film is free-standing and has that mean ε, and the sunlight is AM1.5G. The sphere is far smaller than the wavelength, and a value for a range is a mean over photon energy.", "r²SCAN puts the filled d bands of Cu too high, so any transitions from them begin too low, in a true metal by some tenths of an eV. r²SCAN misplaces the f levels of La, so the transitions from or to them are unreliable.", "The lowest plasmon is taken as the first energy at which ε₁ rises through zero with an ε₂ under 2, or under 5 if that zero is sharp. The strongest peak of energy loss can lie far higher. Over 8 eV ε₁ often grazes zero, so the plasmon can be many eV wide, and another zero could have counted. Its energy hasn't been tested against measurement."], "values": {"unscreened_plasma_energy_of_free_electrons_eV": 3.78, "least_unscreened_plasma_energy_over_polarisations_eV": 3.01, "polarisation_of_plasmon_and_onset": "along c", "lowest_plasmon_eV": 12.19, "interband_onset_eV": null, "reflectance_percent": {"450 nm": 45, "550 nm": 54, "633 nm": 70, "650 nm": 71}, "permittivity_at_633_nm": {"ε1": -11, "ε2": 11}, "interband_ε2": {"0.5 eV": 115, "0.75 eV": 64, "1 eV": 46, "1.25 eV": 27, "1.5 eV": 22, "2 eV": 9.7, "3 eV": 8.7, "5 eV": 6.6}, "plasmonic_quality_−ε1/ε2_at_633_nm": 1.0, "colour_CIELAB": {"L*": 80, "a*": 7, "b*": 11, "C*": 13}, "sunlight_absorbed_by_an_opaque_piece_percent": 34, "daylight_through_a_10_nm_film_percent": 41, "width_of_hyperbolic_range_eV": 0.0, "absorption_of_a_small_sphere_in_water_um2_per_um3": {"400 to 700 nm": 26, "700 to 1350 nm": 4.4}, "mean_interband_ε2_from_800_to_2500_nm": 49}, "structure": {"cell": {"a": 3.853, "b": 4.362, "c": 7.624}, "sites": [["La", "1a", 0, 0, 0], ["La", "1b", 0, 0.5, 0.4861], ["Cu", "1c", 0.5, 0, 0.3297], ["Cu", "1c", 0.5, 0, 0.6615], ["Cu", "1d", 0.5, 0.5, 0.1562], ["Ga", "1d", 0.5, 0.5, 0.8204]], "relaxed_in": "r²SCAN", "starting_structure": "a guess, made by putting other elements into a known structure and scaling its cell"}, "ground_state": {"method": "r²SCAN", "program": "dft", "energy_above_hull_meV_per_atom": 24, "magnetic_order": "none"}, "notes_on_the_results": {"notes": ["The free electrons' plasma energy is 3.78 eV (4.0 along a, 3.0 along b and 4.3 along c). The plasmon is given for light polarised along c, where the crystal conducts best. That polarisation's ε₁ first rises through zero at 4.56 eV, but with an ε₂ of 5.8 that is too damped to count as a plasmon. The lowest zero that is sharp, or has little loss, is the plasmon at 12.19 eV.", "For light polarised along c, the ε₂ of the transitions between bands is already over 1 at 0.3 eV, the lowest energy that is looked at, so no onset is given. A clear window, in which it stays under 1 just above the plasmon, is looked for only where the plasmon lies under 5 eV.", "At 633 nm, depending on the polarisation, it reflects 66% along a, 71% along b and 74% along c, a contrast of 8 points.", "The absorption of a small sphere of it in water has no strong, clear peak between 0.5 and 5 eV, but rises to 70 μm² per μm³ by 5 eV. The sphere's plasmon needs ε₁ near −3.5 and a small ε₂.", "From 2.58 eV to 3.34 eV, ε₁ is negative for one polarisation and positive for another, and that is the widest of several such stretches. But to count as hyperbolic it has to be larger in size than ε₂ in both, and no such range is 0.05 eV wide. Within that stretch it comes nearest at 2.81 eV, where ε is 2.6 + 9.2i along a, −4.0 + 8.1i along b and −2.7 + 7.9i along c."]}, "run_times": {"this_property": ["r²SCAN single point with independent-particle optics (6 atoms, 448 k-points, 224-point k-mesh for the optics, 109 bands, k·p interpolation between the k-points): 68 s on 4 vCPUs (Intel Xeon)."]}}